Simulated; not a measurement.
{"formula": "Ag2In2GeS6", "space_group": "Cc", "property": "electric field gradients and quadrupole couplings", "method": {"name": "r²SCAN", "program": "dft", "known_error": "In our tests on 74 crystals, 83 quadrupole couplings of various elements lay typically 10% from the measured ones, and within 25% four times in five, though small ones can be far off."}, "notes": ["The gradients are for atoms at rest. Vzz is the tensor's principal value of largest size. A coupling is the size of eQVzz/h, for the isotope's tabulated quadrupole moment Q (Stone, IAEA, INDC(NDS)-0833, 2021). A site's number counts its element's sites in the structure's order.", "Spin–orbit coupling is left out, which can move the gradients at and beside In. In our tests it moved some heavy elements' by next to nothing, and Bi's in Bi₂Se₃ by over half.", "The remaining notes are on the crystal's structure and ground state.", "r²SCAN puts Cu's and Ag's filled d levels too high, so such a compound's gap is typically 0.6 to 1.1 eV too narrow, and can close."], "caution": "Some of these results are doubtful; see the notes after them.", "values": {"sites": {"Ag1": {"Vzz_1e21_V_per_m2": 4.73, "asymmetry": 0.94}, "Ag2": {"Vzz_1e21_V_per_m2": 4.99, "asymmetry": 0.32}, "In1": {"Vzz_1e21_V_per_m2": 6.03, "asymmetry": 0.27, "Vzz_axis": "at 71° to its shortest bond (to S)", "isotope": "115In", "quadrupole_coupling_size_MHz": 113, "highest_NQR_line_MHz": 18.7}, "In2": {"Vzz_1e21_V_per_m2": 5.12, "asymmetry": 0.38, "Vzz_axis": "at 58° to its shortest bond (to S)", "isotope": "115In", "quadrupole_coupling_size_MHz": 95.5, "highest_NQR_line_MHz": 15.7}, "Ge": {"Vzz_1e21_V_per_m2": 1.12, "asymmetry": 0.69, "isotope": "73Ge", "quadrupole_coupling_size_MHz": 5.31, "highest_NQR_line_MHz": 0.851}, "S1": {"Vzz_1e21_V_per_m2": -9.48, "asymmetry": 0.17, "isotope": "33S", "quadrupole_coupling_size_MHz": 15.9, "highest_NQR_line_MHz": 8.0}, "S2": {"Vzz_1e21_V_per_m2": -11.7, "asymmetry": 0.8, "isotope": "33S", "quadrupole_coupling_size_MHz": 19.6, "highest_NQR_line_MHz": 10.8}, "S3": {"Vzz_1e21_V_per_m2": -11.5, "asymmetry": 0.79, "isotope": "33S", "quadrupole_coupling_size_MHz": 19.2, "highest_NQR_line_MHz": 10.6}, "S4": {"Vzz_1e21_V_per_m2": -11.0, "asymmetry": 0.85, "isotope": "33S", "quadrupole_coupling_size_MHz": 18.4, "highest_NQR_line_MHz": 10.3}, "S5": {"Vzz_1e21_V_per_m2": -6.03, "asymmetry": 0.86, "isotope": "33S", "quadrupole_coupling_size_MHz": 10.1, "highest_NQR_line_MHz": 5.65}, "S6": {"Vzz_1e21_V_per_m2": -11.4, "asymmetry": 0.98, "isotope": "33S", "quadrupole_coupling_size_MHz": 19.1, "highest_NQR_line_MHz": 11.0}}}, "structure": {"cell": {"a": 12.338, "b": 7.255, "c": 12.313, "beta": 109.51}, "sites": [["Ag", "4a", 0, 0.0888, 0], ["Ag", "4a", 0.1991, 0.2845, 0.6499], ["In", "4a", 0.0192, 0.4062, 0.3017], ["In", "4a", 0.3398, 0.0652, 0.9984], ["Ge", "4a", 0.2724, 0.235, 0.2431], ["S", "4a", 0.0085, 0.2613, 0.4812], ["S", "4a", 0.1985, 0.0065, 0.8007], ["S", "4a", 0.2005, 0.2579, 0.0542], ["S", "4a", 0.2207, 0.4841, 0.3175], ["S", "4a", 0.3929, 0.2243, 0.6142], ["S", "4a", 0.4608, 0.2405, 0.2961]], "relaxed_in": "r²SCAN", "starting_structure": "a calculated one from the Materials Project"}, "ground_state": {"method": "r²SCAN", "program": "dft", "energy_above_hull_meV_per_atom": 0, "magnetic_order": "none"}, "notes_on_the_results": {"notes": ["By Löwdin's projections, In1's p orbital along the axis of Vzz holds 0.47 electrons, and the two across it 0.51 each on average; In2's p orbital along the axis of Vzz holds 0.47 electrons, and the two across it 0.52 each on average. These counts move charge from anions to cations, so they compare only between sites with like neighbours, and to about 0.03 electron. In our tests an imbalance of under 0.2 electron followed the gradient poorly.", "Where the asymmetry is near 1, Vzz's sign and axis say little.", "The remaining notes are on the crystal's structure and ground state.", "Learned potentials relaxed some other structures of this formula and put them higher, and DFT didn't calculate them, so one may still be lower."]}, "run_times": {"this_property": ["r²SCAN single point with electric field gradients (22 atoms, 75 k-points): 16 s on 16 vCPUs (AMD EPYC).", "r²SCAN single point (22 atoms, 75 k-points): 28 s on 16 vCPUs (AMD EPYC).", "Together these used 12 vCPU-minutes."]}}